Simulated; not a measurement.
{"formula": "EuZn2P2", "space_group": "P-3m1", "property": "relaxed structure and ground state", "method": {"name": "rev-vdW-DF2", "program": "VASP 6.6.1", "in_general": "The crystal is relaxed with density functional theory in VASP, a plane-wave PAW code, using rev-vdW-DF2, a nonlocal van der Waals functional, with spin. DFT starts from a learned potential's guess (PET-MAD or PET-OMat) where that lies near the starting structure, and from the starting structure too where the guess goes far. A few collinear magnetic orders are tried wherever a moment survives, and the relaxation keeps the starting symmetry unless such an order lowers it. All this is at 0 K, for perfectly ordered crystals, without zero-point energy, spin–orbit coupling or a Hubbard U. VASP gives the energies, forces and stresses, and our own optimiser moves the atoms and the cell, with the stress corrected for the finite cutoff."}, "caution": "Some of these results are doubtful; see the notes after them.", "structure": {"cell": {"a": 4.063, "c": 6.801}, "sites": [["Eu", "1a", 0, 0, 0], ["Zn", "2d", "1/3", "2/3", 0.3638], ["P", "2d", "1/3", "2/3", 0.7346]], "relaxed_in": "rev-vdW-DF2", "starting_structure": "a calculated one from the Materials Project", "before_relaxation": {"space_group": "P-3m1", "cell": {"a": 4.064, "c": 6.911}, "sites": [["Eu", "1a", 0, 0, 0], ["Zn", "2d", "1/3", "2/3", 0.3659], ["P", "2d", "1/3", "2/3", 0.7298]]}}, "values": {"volume_Å3_per_atom": 19.44, "density_g_per_cm3": 5.89, "formation_energy_eV_per_atom": -0.763, "band_gap_eV": 0.0, "magnetic_order": "ferromagnetic", "net_spin_moment_μB_per_formula_unit": 6.99, "largest_atomic_spin_moment_μB": 6.7}, "notes_on_the_results": {"notes": ["Relaxed EuZn₂P₂: space group P-3m1, 5 atoms in the primitive cell, 19.44 Å³ per atom, 5.89 g/cm³", "Neighbours: Eu has 6 P at 2.96 Å and 6 Zn at 3.41 Å [EuP₆ octahedron, angles 87 to 93°]. Zn has 4 P (3 at 2.44 and 1 at 2.52 Å), 3 Zn at 2.99 Å and 3 Eu at 3.41 Å [ZnP₄ tetrahedron, angles 106 to 113°]. P has 4 Zn (3 at 2.44 and 1 at 2.52 Å) and 3 Eu at 2.96 Å.", "Formation energy: −0.763 eV per atom, from bcc Eu (space group Im-3m, antiferromagnetic in rev-vdW-DF2), hcp Zn (space group P6_3/mmc) and black P (space group Cmce; measured enthalpies usually start from red P or else from white P, which lies higher).", "Magnetism: ferromagnetic, with a net moment of 6.99 μB per formula unit (μ₀M = 0.838 T). The moments within atomic spheres, whose radii are about 0.4 of each atom's shortest bond and so grow with it, are Eu 6.70 μB.", "This is the lowest state found from seven collinear starts. On the structure relaxed from parallel spins, rougher runs with fewer k-points give the states these energies in meV per Eu, by the share of Eu–Eu pairs that are opposed: parallel, 0; none at 4.06 Å, all at 6.80 Å and none at 7.04 Å, +7.7; 1/3 at 4.06 Å, none at 6.80 Å and 2/3 at 7.04 Å, +22; 2/3 at 4.06 Å, all at 6.80 Å and 2/3 at 7.04 Å, +31. With each relaxed and with the full k-points, the best other state lies 6.8 meV per Eu higher. The list leaves out further states, from +31 up.", "Band gap (rev-vdW-DF2): none, as the valence and conduction bands overlap, by at least 0.40 eV. The density of states at the Fermi level, averaged over about 0.1 eV, is 0.22 per eV per atom. Its spin polarisation is 91%, in favour of the majority spin. It is on the verge of being a half-metal, and isn't counted as one: the minority spin has a gap of 0.83 eV, with the Fermi level within 0.05 eV of its upper edge. But rev-vdW-DF2 puts europium's filled 4f states too high, which often closes a gap, and makes what is said of the two spins unreliable. The electrons here nearly fill whole bands, so the real crystal may well be a semiconductor."], "on_the_method": {"caveats": ["The density of states at the Fermi level, averaged over about 0.1 eV, is 0.22 per eV per atom. Its spin polarisation is 91%, in favour of the majority spin. It is on the verge of being a half-metal, and isn't counted as one: the minority spin has a gap of 0.83 eV, with the Fermi level within 0.05 eV of its upper edge. But rev-vdW-DF2 puts europium's filled 4f states too high, which often closes a gap, and makes what is said of the two spins unreliable."]}}, "run_times": {"this_calculation": ["VASP, rev-vdW-DF2 single point, 7 runs (spin-polarised): from 43 s (5 atoms, 75 k-points, light settings) to 3.6 min (10 atoms, 288 k-points) on 16 vCPUs (AMD EPYC), summing to 15 min.", "VASP, rev-vdW-DF2 single point, 3 runs (20 atoms, 72 k-points, spin-polarised, light settings): 5.8 to 6.7 min each on 32 vCPUs (AMD EPYC), summing to 19 min.", "The learned potential PET-OMat, finite-difference Hessian to precondition DFT's relaxation, 2 runs: 13 s (5 atoms) and 16 s (10 atoms) on 4 vCPUs (AMD EPYC).", "VASP, rev-vdW-DF2 relaxation, 2 runs (spin-polarised): 3.6 min (5 atoms, 243 k-points, 3 steps) and 15 min (10 atoms, 288 k-points, 6 steps) on 16 vCPUs (AMD EPYC).", "VASP, rev-vdW-DF2 single point with band energies (5 atoms, 576 k-points, bands at 630 k-points, spin-polarised): 6.6 min on 16 vCPUs (AMD EPYC).", "Together these used 21 vCPU-hours."]}}